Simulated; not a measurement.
{"formula": "HfRuTe", "space_group": "F-43m", "property": "elastic stiffness", "method": {"name": "r²SCAN, from the stresses under strains of about 1% with the atoms relaxed, at 0 K", "program": "dft", "known_error": "In our tests of r²SCAN on semiconductors and insulators without moments, the bulk modulus was typically 6% from the measured one (167 crystals), and the shear modulus 4%, mostly too high (57). The strained cells have tetrahedra with Blöchl's correction."}, "notes": ["The constants are the independent ones, in Voigt's notation.", "The first three moduli are a polycrystal's, as Hill's means of Reuss's and Voigt's bounds, and they give the sound speeds and the Debye temperature. The hydrostatic bulk modulus is a single crystal's, in the limit of zero pressure. The minimum conductivity is Cahill's estimate of what vibrations alone would carry in the same solid fully disordered, at high temperature, and isn't the crystal's.", "An elastically stable crystal can still have unstable vibrations.", "The values leave out spin–orbit coupling."], "caution": "The crystal's structure or ground state is in some doubt; see the notes after the results.", "structure": {"cell": {"a": 6.261}, "sites": [["Hf", "4a", 0, 0, 0], ["Ru", "4c", 0.25, 0.25, 0.25], ["Te", "4b", 0.5, 0.5, 0.5]], "relaxed_in": "r²SCAN", "starting_structure": "a calculated one from the Alexandria database"}, "values": {"bulk_modulus_GPa": 157, "shear_modulus_GPa": 66.8, "young_modulus_GPa": 175, "poisson_ratio": 0.31, "elastically_stable": true, "elastic_constants_GPa": {"C11": 249, "C12": 111, "C44": 65.1}, "density_g_per_cm3": 11.0, "hydrostatic_bulk_modulus_GPa": 157, "bulk_modulus_bounds_GPa": [157, 157], "shear_modulus_bounds_GPa": [66.7, 66.8], "universal_anisotropy_index": 0.01, "bulk_over_shear_modulus": 2.35, "young_moduli_along_x_y_z_GPa": [182, 182, 182], "linear_compressibilities_along_x_y_z_per_TPa": [2.13, 2.13, 2.13], "longitudinal_sound_speed_km_per_s": 4.72, "transverse_sound_speed_km_per_s": 2.46, "mean_sound_speed_km_per_s": 2.76, "debye_temperature_K": 300, "minimum_lattice_thermal_conductivity_W_per_m_K": 0.72}, "ground_state": {"method": "r²SCAN", "program": "dft", "energy_above_hull_meV_per_atom": 65, "magnetic_order": "none"}, "notes_on_the_results": {"notes": ["The remaining notes are on the crystal's structure and ground state.", "In r²SCAN, a gap as narrow as this crystal's is often half the real one, or less."]}, "run_times": {"this_property": ["r²SCAN relaxation in a fixed cell for the elastic constants, 2 runs (3 atoms, 17×17×17 k-mesh, 4 steps): 17 to 18 s each on 16 vCPUs (AMD EPYC)."]}}